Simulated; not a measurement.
{"formula": "RbMgH3", "space_group": "P6_3/mmc", "property": "effective masses", "method": {"name": "r²SCAN without spin–orbit coupling or phonons, as the bare bands' conductivity masses, averaged over each edge's carriers at 300 K", "program": "The DFT code and BoltzTraP2 26.3.1", "known_error": "In our tests against HSE06 with spin–orbit coupling, r²SCAN's mean masses were 8% off for the electrons of 12 semiconductors and 13% off for the holes of nine, which were mostly too light."}, "notes": ["A carrier's mass is the harmonic mean over directions.", "The distance to the next band is the least at one k-point, among the states within 0.1 eV of the edge.", "The remaining notes are on the crystal's structure and ground state.", "The gap in r²SCAN is typically 20 to 30% too narrow, by our tests."], "structure": {"cell": {"a": 5.885, "c": 14.271}, "sites": [["Rb", "2b", 0, 0, 0.25], ["Rb", "4f", "1/3", "2/3", 0.0956], ["Mg", "2a", 0, 0, 0], ["Mg", "4f", "1/3", "2/3", 0.654], ["H", "6h", 0.5239, 0.0478, 0.25], ["H", "12k", 0.166, 0.332, 0.5798]], "relaxed_in": "r²SCAN", "starting_structure": "a calculated one from the Materials Project"}, "values": {"electron_mass_mₑ": 0.41, "electron_masses_by_direction_mₑ": {"in the ab plane": 0.39, "along c": 0.45}, "electron_density_of_states_mass_mₑ": 0.4, "effective_density_of_conduction_states_at_300_K_per_cm3": 6.4e+18, "conduction_bottom_at": "Γ", "distance_to_the_next_conduction_band_eV": 0.51, "hole_mass_mₑ": 0.96, "hole_masses_by_direction_mₑ": {"in the ab plane": 1.1, "along c": 0.8}, "hole_density_of_states_mass_mₑ": 2.2, "effective_density_of_valence_states_at_300_K_per_cm3": 8e+19, "valence_top_at": "M", "distance_to_the_next_valence_band_eV": 0.29}, "ground_state": {"method": "r²SCAN", "program": "dft", "energy_above_hull_meV_per_atom": 0, "magnetic_order": "none"}, "run_times": {"this_property": ["r²SCAN single point with band energies, 6 runs (30 atoms, 32 k-points): from 7 s (bands at 16 k-points) to 19 s (bands at 320 k-points) on 16 vCPUs (AMD EPYC), summing to 84 s.", "BoltzTraP2, band interpolation and Boltzmann transport (30 atoms, 6 bands, 425 irreducible k-points): 10 s on 4 vCPUs (AMD EPYC).", "Together these used 23 vCPU-minutes."]}}